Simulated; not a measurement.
{"formula": "LiCoO2", "space_group": "R-3m", "property": "the band gap in LAK, TASK, mTASK or HLE17, semilocal stand-ins for a hybrid", "method": {"name": "a meta-GGA made for gaps, starting from the crystal as relaxed in r²SCAN+U (U = 2.3 eV on Co)", "program": "VASP 6.6.1", "settings": {"functional": "LAK"}, "run_in": "LAK", "in_general": "Each meta-GGA is self-consistent on the ground state's structure and magnetic order, without spin–orbit coupling. In our tests against measured gaps, mean errors for s–p semiconductors and wide-gap insulators were: TASK +0.1 and −0.5 eV, mTASK +0.4 and +0.5, LAK −0.2 and −2.4, HLE17 −0.3 and −1.7, and r²SCAN −0.6 and −2.5. All were low for oxides with empty d shells, and TASK averaged −0.7 in oxides and fluorides. VASP gives the levels, and our own scripts find the band edges. Any check in GPAW calls Libxc through a wrapper of our own for LAK and HLE17, and makes some of its PAW files afresh."}, "values": {"band_gap_in_LAK_in_eV": 2.38, "excess_of_the_least_direct_gap_over_the_band_gap_in_LAK_in_eV": 0.05}, "structure": {"cell": {"a": 2.807, "c": 14.002}, "sites": [["Li", "3a", 0, 0, 0], ["Co", "3b", 0, 0, 0.5], ["O", "6c", 0, 0, 0.2398]], "relaxed_in": "r²SCAN+U (U = 2.3 eV on Co)", "starting_structure": "a measured one from the Crystallography Open Database"}, "notes_on_the_results": {"notes": ["Band gap in LAK, by VASP, on the structure that r²SCAN+U gave: 2.38 eV, indirect, from a point near k = (0.18, 0.01, 1.33) to a point near k = (0.27, 0, 1.14). At their nearest, the two edges' k-points lie 0.22 Å⁻¹ apart. The least direct gap is 2.44 eV, at a point near k = (0.24, 0, 1.17). Here k is in the reciprocal axes of the conventional cell.", "Band gap in r²SCAN+U itself, by our DFT code in the ground state: 2.86 eV, indirect, from a point near k = (0.16, 0.01, 1.37) to a point near k = (0.27, 0, 1.14)."]}, "run_times": {"this_calculation": ["VASP, LAK ground state and band-edge search (4 atoms, 256 k-points): 32 s on 16 vCPUs (AMD EPYC)."]}}